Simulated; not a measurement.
{"formula": "Mn4Ni15In", "space_group": "P4/mmm", "property": "relaxed structure and formation energy", "method": {"name": "r²SCAN", "program": "dft", "known_error": "On magnetic metals in our tests, it missed measured formation enthalpies by 0.08 eV per atom and volumes by 2% on average. Its competing phases and elements may have used any of our builds. Put on one zero, their energies agreed within 0.13 meV per atom in nine of ten, but about one magnetic run in fifty ended in another state."}, "notes": ["A learned potential took the relaxation's first steps, and DFT finished it. No distortion of lower symmetry was looked for, except any that an order of spins or orbitals brings, so the crystal may be unstable against one.", "The hull is built from a list of measured and predicted phases of these elements, in the same method. Most of those were relaxed by a learned potential and then loosely by DFT, which in a few left the potential's cell as it was.", "In our tests the cohesive energies of 22 transition metals missed by 0.4 eV per atom on average, and a compound carries its elements' errors in proportion.", "The states at the Fermi level are averaged over about 0.1 eV.", "A label such as Mn1 counts that element's sites, in the structure's order.", "Our list of phases has no other structure of this formula, so none was compared.", "r²SCAN can give a metal moments that are too large, or that the real one lacks, and can choose the wrong order."], "caution": "Some of these results are doubtful; see the notes after them.", "structure": {"cell": {"a": 3.585, "c": 17.846}, "sites": [["Mn", "2g", 0, 0, 0.2054], ["Mn", "2g", 0, 0, 0.4019], ["Ni", "1c", 0.5, 0.5, 0], ["Ni", "2e", 0, 0.5, 0.5], ["Ni", "2h", 0.5, 0.5, 0.2049], ["Ni", "2h", 0.5, 0.5, 0.4017], ["Ni", "4i", 0, 0.5, 0.1079], ["Ni", "4i", 0, 0.5, 0.3036], ["In", "1a", 0, 0, 0]], "relaxed_in": "r²SCAN", "before_relaxation": {"source": "a calculated one from the Alexandria database", "space_group": "P4/mmm", "cell": {"a": 3.607, "c": 17.953}, "sites": [["Mn", "2g", 0, 0, 0.2056], ["Mn", "2g", 0, 0, 0.4019], ["Ni", "1c", 0.5, 0.5, 0], ["Ni", "2e", 0, 0.5, 0.5], ["Ni", "2h", 0.5, 0.5, 0.2057], ["Ni", "2h", 0.5, 0.5, 0.4018], ["Ni", "4i", 0, 0.5, 0.1092], ["Ni", "4i", 0, 0.5, 0.3039], ["In", "1a", 0, 0, 0]]}}, "values": {"formation_energy_eV_per_atom": -0.165, "energy_above_hull_meV_per_atom": 20, "cohesive_energy_eV_per_atom": 4.42, "band_gap_eV": 0.0, "states_at_fermi_level_per_eV_per_atom": 0.49, "unenhanced_sommerfeld_coefficient_mJ_per_K2_per_mol_of_atoms": 1.16, "density_g_per_cm3": 8.8, "volume_Å3_per_atom": 11.47, "magnetic_order": "ferromagnetic", "kind_of_order_is_decided_in_this_method": false, "net_moment_μB_per_formula_unit": 23.12, "dimensions_of_bonding": 3, "is_polar": false, "nearest_neighbours_Å": {"Ni–Ni": 2.49, "Mn–Ni": 2.5, "Ni–In": 2.53}, "neighbours": {"Mn1 and Mn2": "12 Ni at 2.50 to 2.53 Å [cuboctahedron]", "Ni1": "4 In at 2.53 Å and 8 Ni at 2.63 Å [cuboctahedron]", "Ni2 and Ni6": "4 Mn at 2.51 Å and 8 Ni at 2.51 to 2.53 Å [cuboctahedron]", "Ni3 and Ni4": "8 Ni at 2.49 to 2.51 Å and 4 Mn at 2.53 Å [cuboctahedron]", "Ni5": "8 Ni (2 at 2.49, 4 at 2.53 and 2 at 2.63 Å), 2 Mn at 2.50 Å and 2 In at 2.63 Å [cuboctahedron]", "In": "12 Ni (4 at 2.53 and 8 at 2.63 Å) [cuboctahedron]"}, "shortest_distances_of_other_pairs_Å": {"Mn–Mn": 3.5, "In–In": 3.58, "Mn–In": 3.67}, "lowest_mixture_of_other_formulas": [{"formula": "MnNi3", "space_group": "Pm-3m", "share_of_atoms": 0.8, "formation_energy_eV_per_atom": -0.203, "structure_is_from": "the Materials Project"}, {"formula": "NiIn", "space_group": "P6/mmm", "share_of_atoms": 0.1, "formation_energy_eV_per_atom": -0.222, "structure_is_from": "the Materials Project"}, {"formula": "Ni", "share_of_atoms": 0.1}], "energy_above_that_mixture_meV_per_atom": 20}, "notes_on_the_results": {"notes": ["The formation energy is relative to antiferromagnetic δ-Mn (lower in r²SCAN than its usual form), ferromagnetic fcc Ni and tetragonal In.", "The relaxed crystal is itself among the listed phases, one from Alexandria.", "The magnetic order is undecided, since the lowest states are too close to rank with confidence."]}, "run_times": {"relaxation_and_ground_state": ["The learned potential PET-OMat, first guess at the structure, which DFT may not use (20 atoms): 6 s on 4 vCPUs (AMD EPYC).", "r²SCAN single point, 7 runs (20 atoms, spin-polarised): from 28 s to 3.0 min (both of those: 144 k-points, light settings) on 4 vCPUs (Intel Xeon), summing to 11 min.", "r²SCAN single point, 27 runs (spin-polarised): from 11 s (20 atoms, 256 k-points, light settings) to 6.6 min (40 atoms, 484 k-points) on 16 vCPUs, summing to 36 min.", "r²SCAN relaxation, 3 runs (20 atoms, spin-polarised): from 62 s (256 k-points, 6 steps) to 2.5 min (968 k-points, 4 steps) on 16 vCPUs (Intel Xeon), summing to 5.0 min.", "r²SCAN single point with band energies (20 atoms, 968 k-points, bands at 124 k-points, spin-polarised): 51 s on 16 vCPUs (AMD EPYC).", "Together these used 12 vCPU-hours."]}}